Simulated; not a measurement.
{"series": "recombinative desorption, as the crystal changes (reaction: H* + H* → H₂(g); face: (001)-2×1; cover of the other sites: H; site: neighbouring atoms of two dimers in one row; a guest atom: with one As atom as the first atom's partner in its dimer)", "what_changes": "the crystal", "about": "These values are gathered from the members' own records, and the series may have further members that aren't given here. A pair of members is compared in the methods that have both. The methods disagree on it if two put it in opposite orders, each by more than any stated margin, and it's otherwise too close to tell if one is within that margin. Signs are counted likewise. A percentage is null where the mean size is within the margin. Agreement between methods doesn't show that they're right.", "quantities": [{"quantity": "the barrier from the lowest earlier minimum on the surface to the saddle, in eV", "methods_and_checks": ["Plane-wave PAW DFT on slabs in the DFT code, with no zero-point terms. A learned potential proposed the structures, r²SCAN+rVV10 converged them, and any other method is a single point on those. This sort of step missed our check against measurements. Against 6 measured barriers to the desorption of H₂ from Si, Ge and diamond, and of HCl and HBr from Ge, with zero-point terms added and the lowest of our mechanisms for each, r²SCAN+rVV10 was off by 0.33 eV on average (15% of their mean size), and too high in 4. On the same structures the error was 0.34 eV (15%) in HSE06-D3(BJ), 0.43 eV (19%) in rev-vdW-DF2, 0.49 eV (21%) in RPBE. Of 8 differences over 0.3 eV between those cases, r²SCAN+rVV10 had the right sign in 8, and was off by 0.63 eV (39%) on average. Most of the references rest on desorption peaks with an assumed prefactor, and are uncertain by about 15%. The largest misses, on diamond, are each for one mechanism. RPBE has no dispersion term, so can put a state that dispersion binds, as it does a large adsorbed molecule, far too high. The methods' agreement is therefore also counted without it."], "members": [{"member": "Ge, at neighbouring atoms of two dimers in one row (Ge–H and Ge–H)", "r²SCAN+rVV10": 1.64, "HSE06-D3(BJ)": 1.71, "rev-vdW-DF2": 1.32, "RPBE": 1.39}, {"member": "Si, at neighbouring atoms of two dimers in one row (Si–H and Si–H)", "r²SCAN+rVV10": 2.35, "HSE06-D3(BJ)": 2.32, "rev-vdW-DF2": 2.09, "RPBE": 2.14}], "agreement": {"margin": 0.03, "all methods but RPBE": {"on_each_member's_sign": {"agree": 2, "disagree": 0}, "on_each_pair's_order": {"agree": 1, "disagree": 0}}, "all methods": {"on_each_member's_sign": {"agree": 2, "disagree": 0}, "on_each_pair's_order": {"agree": 1, "disagree": 0}}, "HSE06-D3(BJ) against r²SCAN+rVV10": {"on_each_member's_sign": {"agree": 2, "disagree": 0}, "on_each_pair's_order": {"agree": 1, "disagree": 0}, "mean_difference": 0.02, "mean_absolute_difference_as_percent_of_the_mean_size": 2.5, "mean_absolute_difference_in_changes_between_members_as_percent_of_their_mean_size": 14.1}, "rev-vdW-DF2 against r²SCAN+rVV10": {"on_each_member's_sign": {"agree": 2, "disagree": 0}, "on_each_pair's_order": {"agree": 1, "disagree": 0}, "mean_difference": -0.29, "mean_absolute_difference_as_percent_of_the_mean_size": 14.5, "mean_absolute_difference_in_changes_between_members_as_percent_of_their_mean_size": 8.5}, "RPBE against r²SCAN+rVV10": {"on_each_member's_sign": {"agree": 2, "disagree": 0}, "on_each_pair's_order": {"agree": 1, "disagree": 0}, "mean_difference": -0.23, "mean_absolute_difference_as_percent_of_the_mean_size": 11.5, "mean_absolute_difference_in_changes_between_members_as_percent_of_their_mean_size": 5.6}}}, {"quantity": "the largest rise on the whole way from the reactants to the products, any desorption included, in eV", "methods_and_checks": ["Plane-wave PAW DFT on slabs in the DFT code, with no zero-point terms. A learned potential proposed the structures, r²SCAN+rVV10 converged them, and any other method is a single point on those. This sort of step missed our check against measurements. Against 6 measured barriers to the desorption of H₂ from Si, Ge and diamond, and of HCl and HBr from Ge, with zero-point terms added and the lowest of our mechanisms for each, r²SCAN+rVV10 was off by 0.33 eV on average (15% of their mean size), and too high in 4. On the same structures the error was 0.34 eV (15%) in HSE06-D3(BJ), 0.43 eV (19%) in rev-vdW-DF2, 0.49 eV (21%) in RPBE. Of 8 differences over 0.3 eV between those cases, r²SCAN+rVV10 had the right sign in 8, and was off by 0.63 eV (39%) on average. Most of the references rest on desorption peaks with an assumed prefactor, and are uncertain by about 15%. The largest misses, on diamond, are each for one mechanism. RPBE has no dispersion term, so can put a state that dispersion binds, as it does a large adsorbed molecule, far too high. The methods' agreement is therefore also counted without it."], "members": [{"member": "Ge, at neighbouring atoms of two dimers in one row (Ge–H and Ge–H)", "r²SCAN+rVV10": 1.64, "HSE06-D3(BJ)": 1.71, "rev-vdW-DF2": 1.32, "RPBE": 1.39}, {"member": "Si, at neighbouring atoms of two dimers in one row (Si–H and Si–H)", "r²SCAN+rVV10": 2.35, "HSE06-D3(BJ)": 2.35, "rev-vdW-DF2": 2.25, "RPBE": 2.14}], "agreement": {"margin": 0.03, "all methods but RPBE": {"on_each_member's_sign": {"agree": 2, "disagree": 0}, "on_each_pair's_order": {"agree": 1, "disagree": 0}}, "all methods": {"on_each_member's_sign": {"agree": 2, "disagree": 0}, "on_each_pair's_order": {"agree": 1, "disagree": 0}}, "HSE06-D3(BJ) against r²SCAN+rVV10": {"on_each_member's_sign": {"agree": 2, "disagree": 0}, "on_each_pair's_order": {"agree": 1, "disagree": 0}, "mean_difference": 0.035, "mean_absolute_difference_as_percent_of_the_mean_size": 1.8, "mean_absolute_difference_in_changes_between_members_as_percent_of_their_mean_size": 9.9}, "rev-vdW-DF2 against r²SCAN+rVV10": {"on_each_member's_sign": {"agree": 2, "disagree": 0}, "on_each_pair's_order": {"agree": 1, "disagree": 0}, "mean_difference": -0.21, "mean_absolute_difference_as_percent_of_the_mean_size": 10.5, "mean_absolute_difference_in_changes_between_members_as_percent_of_their_mean_size": 31.0}, "RPBE against r²SCAN+rVV10": {"on_each_member's_sign": {"agree": 2, "disagree": 0}, "on_each_pair's_order": {"agree": 1, "disagree": 0}, "mean_difference": -0.23, "mean_absolute_difference_as_percent_of_the_mean_size": 11.5, "mean_absolute_difference_in_changes_between_members_as_percent_of_their_mean_size": 5.6}}}, {"quantity": "the reaction energy, in eV", "methods_and_checks": ["Plane-wave PAW DFT on slabs in the DFT code, with no zero-point terms. A learned potential proposed the structures, r²SCAN+rVV10 converged them, and any other method is a single point on those. This sort of step missed our check against measurements. Against 6 measured barriers to the desorption of H₂ from Si, Ge and diamond, and of HCl and HBr from Ge, with zero-point terms added and the lowest of our mechanisms for each, r²SCAN+rVV10 was off by 0.33 eV on average (15% of their mean size), and too high in 4. On the same structures the error was 0.34 eV (15%) in HSE06-D3(BJ), 0.43 eV (19%) in rev-vdW-DF2, 0.49 eV (21%) in RPBE. Of 8 differences over 0.3 eV between those cases, r²SCAN+rVV10 had the right sign in 8, and was off by 0.63 eV (39%) on average. Most of the references rest on desorption peaks with an assumed prefactor, and are uncertain by about 15%. The largest misses, on diamond, are each for one mechanism. RPBE has no dispersion term, so can put a state that dispersion binds, as it does a large adsorbed molecule, far too high. The methods' agreement is therefore also counted without it."], "members": [{"member": "Ge, at neighbouring atoms of two dimers in one row (Ge–H and Ge–H)", "r²SCAN+rVV10": 1.55, "HSE06-D3(BJ)": 1.56, "rev-vdW-DF2": 1.08, "RPBE": 0.97}, {"member": "Si, at neighbouring atoms of two dimers in one row (Si–H and Si–H)", "r²SCAN+rVV10": 2.33, "HSE06-D3(BJ)": 2.35, "rev-vdW-DF2": 2.25, "RPBE": 2.1}], "agreement": {"margin": 0.03, "all methods but RPBE": {"on_each_member's_sign": {"agree": 2, "disagree": 0}, "on_each_pair's_order": {"agree": 1, "disagree": 0}}, "all methods": {"on_each_member's_sign": {"agree": 2, "disagree": 0}, "on_each_pair's_order": {"agree": 1, "disagree": 0}}, "HSE06-D3(BJ) against r²SCAN+rVV10": {"on_each_member's_sign": {"agree": 2, "disagree": 0}, "on_each_pair's_order": {"agree": 1, "disagree": 0}, "mean_difference": 0.015, "mean_absolute_difference_as_percent_of_the_mean_size": 0.8, "mean_absolute_difference_in_changes_between_members_as_percent_of_their_mean_size": 1.3}, "rev-vdW-DF2 against r²SCAN+rVV10": {"on_each_member's_sign": {"agree": 2, "disagree": 0}, "on_each_pair's_order": {"agree": 1, "disagree": 0}, "mean_difference": -0.275, "mean_absolute_difference_as_percent_of_the_mean_size": 14.2, "mean_absolute_difference_in_changes_between_members_as_percent_of_their_mean_size": 50.0}, "RPBE against r²SCAN+rVV10": {"on_each_member's_sign": {"agree": 2, "disagree": 0}, "on_each_pair's_order": {"agree": 1, "disagree": 0}, "mean_difference": -0.405, "mean_absolute_difference_as_percent_of_the_mean_size": 20.9, "mean_absolute_difference_in_changes_between_members_as_percent_of_their_mean_size": 44.9}}}]}